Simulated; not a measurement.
{"formula": "Hf5Fe6Al", "space_group": "Immm", "property": "relaxed structure and formation energy", "method": {"name": "r²SCAN", "program": "our DFT code", "known_error": "On alloys and other crystals with few anions or none in our tests, it missed measured formation enthalpies by 0.05 eV per atom and volumes by 1.5% on average. Its competing phases and elements may have used any of our builds. Put on one zero, their energies agreed within 0.13 meV per atom in nine of ten, but about one magnetic run in fifty ended in another state."}, "notes": ["A learned potential took the relaxation's first steps, and DFT finished it. No distortion of lower symmetry was looked for, except any that an order of spins or orbitals brings, so the crystal may be unstable against one.", "The values with spin–orbit coupling rest on a further run, with no atom moved. All the others leave it out. In our tests on six compounds, our DFT code and VASP differed by 0.01 eV per atom on average in the coupling's effect on the formation energy.", "The hull is built from a list of measured and predicted phases of these elements, in the same method. Most of those were relaxed by a learned potential and then loosely by DFT, which in a few left the potential's cell as it was.", "In our tests the cohesive energies of 22 transition metals missed by 0.4 eV per atom on average, and a compound carries its elements' errors in proportion.", "The states at the Fermi level are averaged over about 0.1 eV.", "A label such as Hf1 counts that element's sites, in the structure's order.", "The formation energy is relative to hcp Hf, ferromagnetic bcc Fe and fcc Al.", "Our list of phases has no other structure of this formula, so none was compared.", "r²SCAN puts the magnetic metals Cr, Fe and Co too low in energy beside many of their compounds, so one that has been made can seem unstable, most of all where that element is among its competing phases. In our tests, the formation energies of CoSb, Co₂P, Zr₂Co, HfCo₂, FeGe, FeSi and Cr₃Si lay about 0.1 to 0.2 eV per atom above measured ones, but those of Pt's alloys with Cr or Fe (CrPt₃, FePt, FePt₃ and Fe₃Pt) lay about as far below."], "structure": {"cell": {"a": 4.341, "b": 6.168, "c": 13.073}, "sites": [["Hf", "2a", 0, 0, 0], ["Hf", "4i", 0, 0, 0.3417], ["Hf", "4j", 0.5, 0, 0.169], ["Fe", "4h", 0, 0.2523, 0.5], ["Fe", "8l", 0, 0.2499, 0.1663], ["Al", "2d", 0.5, 0, 0.5]], "relaxed_in": "r²SCAN", "before_relaxation": {"source": "a guess, made by putting other elements into a known structure and scaling its cell", "space_group": "Immm", "cell": {"a": 4.33, "b": 6.122, "c": 12.98}, "sites": [["Hf", "2a", 0, 0, 0], ["Hf", "4i", 0, 0, 0.3401], ["Hf", "4j", 0.5, 0, 0.1682], ["Fe", "4h", 0, 0.2504, 0.5], ["Fe", "8l", 0, 0.2506, 0.1662], ["Al", "2d", 0.5, 0, 0.5]]}}, "values": {"formation_energy_eV_per_atom": -0.136, "energy_above_hull_meV_per_atom": 143, "cohesive_energy_eV_per_atom": 5.42, "band_gap_eV": 0.0, "states_at_fermi_level_per_eV_per_atom": 0.23, "unenhanced_sommerfeld_coefficient_mJ_per_K2_per_mol_of_atoms": 0.54, "density_g_per_cm3": 11.9, "volume_Å3_per_atom": 14.58, "magnetic_order": "none", "list_of_orders": [{"order": "no moments", "energy_meV_per_magnetic_atom": 0}, {"order": "parallel spins (1.6 μB on Fe)", "energy_meV_per_magnetic_atom": 113}], "formation_energy_with_spin_orbit_eV_per_atom": -0.149, "band_gap_with_spin_orbit_eV": 0.0, "states_at_fermi_level_with_spin_orbit_per_eV_per_atom": 0.23, "dimensions_of_bonding": 3, "is_polar": false, "nearest_neighbours_Å": {"Hf–Fe": 2.59, "Fe–Al": 2.67}, "neighbours": {"Hf1": "8 Fe (4 at 2.65 and 4 at 2.67 Å), 2 Al at 3.08 Å and 4 Hf at 3.10 Å", "Hf2": "8 Fe (2 at 2.59, 4 at 2.66 and 2 at 2.76 Å), 2 Al at 3.00 Å and 4 Hf (2 at 3.09 and 2 at 3.13 Å)", "Hf3": "8 Fe (2 at 2.65, 4 at 2.66 and 2 at 2.69 Å) and 6 Hf (2 at 3.09, 2 at 3.10 and 2 at 3.13 Å)", "Fe1": "6 Hf (2 at 2.59, 2 at 2.65 and 2 at 2.69 Å), 2 Al at 2.67 Å and 6 Fe (1 at 3.06, 4 at 3.07 and 1 at 3.11 Å)", "Fe2": "7 Hf at 2.65 to 2.76 Å, 1 Al at 2.67 Å and 6 Fe (2 at 3.07 and 4 at 3.08 Å)", "Al": "8 Fe at 2.67 Å and 6 Hf (4 at 3.00 and 2 at 3.08 Å)"}, "lowest_mixture_of_other_formulas": [{"formula": "HfFe2", "space_group": "Fd-3m", "share_of_atoms": 0.75, "formation_energy_eV_per_atom": -0.256, "structure_is_from": "the Materials Project"}, {"formula": "Hf4Al3", "space_group": "P6/mmm", "share_of_atoms": 0.194, "formation_energy_eV_per_atom": -0.446, "structure_is_from": "the Materials Project"}, {"formula": "Hf", "share_of_atoms": 0.056}], "energy_above_that_mixture_meV_per_atom": 143}, "notes_on_the_results": {"notes": ["This is the lowest state found from 15 collinear starts. The list's distances and energies, per Fe, are from rougher runs with fewer k-points, on the structure relaxed from parallel spins. With the two compared states relaxed and with the full k-points, this state lies 54 meV per Fe below parallel spins."]}, "run_times": {"relaxation_and_ground_state": ["The learned potential PET-OMat, first guess at the structure, which DFT may not use (12 atoms): 7 s on 4 vCPUs (Intel Xeon).", "Our DFT code, r²SCAN single point, 3 runs (12 atoms, spin-polarised): from 63 s (48 k-points) to 83 s (192 k-points, light settings) on 4 vCPUs (Intel Xeon), summing to 3.6 min.", "Our DFT code, r²SCAN relaxation, 3 runs (12 atoms, spin-polarised): from 31 s (192 k-points, 6 steps) to 53 s (240 k-points, 5 steps) on 16 vCPUs (Intel Xeon), summing to 2.0 min.", "Our DFT code, r²SCAN single point, 9 runs (12 atoms): from 18 s (192 k-points, light settings) to 80 s (192 k-points, spin-polarised, light settings) on 4 vCPUs (Intel Xeon), summing to 8.0 min.", "Our DFT code, r²SCAN single point, 7 runs (spin-polarised): from 25 s to 73 s (both of those: 24 atoms, 96 k-points, light settings) on 16 vCPUs, summing to 4.7 min.", "Our DFT code, r²SCAN single point with band energies (12 atoms, 243 k-points, bands at 220 k-points): 20 s on 16 vCPUs (Intel Xeon).", "Our DFT code, r²SCAN single point with density of states (12 atoms, 135 k-points, 1,080-point k-mesh for the density of states): 15 s on 16 vCPUs (Intel Xeon).", "Our DFT code, r²SCAN+SOC single point with density of states (12 atoms, 135 k-points, 1,080-point k-mesh for the density of states): 53 s on 16 vCPUs (Intel Xeon).", "Together these used 3.0 vCPU-hours."]}}